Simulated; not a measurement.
{"material": "amorphous Tb₂O₃ on monolayer WSe₂", "family": "amorphous insulators on monolayer channels", "design": {"channel": "WSe2", "host": "Tb", "guest": null, "share": 0.1, "nitrogen": 0}, "what": "one periodic stack of partly crystallised Tb₂O₃ and monolayer WSe₂, with two interfaces", "formula": "Tb46W12H8O73Se24", "method": "A stack is periodic, with one perfect trigonal prismatic sheet of 12 formula units between the two faces of a film of the insulator. The film was melted and quenched alone by the learned potential PET-MAD, with every mass set to 25 u, and four hydrogens on each face, which extra anions balance (two H₂O in an oxide). Restraints kept it within 21 Å, the anions apart, and each hydrogen on an anion near its face. That potential, with D3's dispersion, laid the sheet on the film and set the stack's height. Then r²SCAN+rVV10 relaxed its atoms for up to about eight steps at Γ, and r²SCAN at one other k-point lined up the sheet and the film's middle by the potentials at their atoms. The insulator's edges are medians over 6 cells of the glass alone, which PET-MAD quenched and r²SCAN relaxed. They are from PBE0 with 1/ε∞ of exact exchange, in one snapshot of PET-MAD's zero-point and 300 K vibrations. The sheet is cut from the 2H crystal, as r²SCAN+rVV10 relaxes that. Its edges are the free sheet's in HSE06, each moved as spin–orbit coupling moves r²SCAN's. The code is our DFT code, but for the crystal, the spin–orbit shifts and the glass's ε∞, which are VASP's.", "check_against_measurements": {"summary": "This method failed its check, against 20 barriers for holes by photoemission on MoS₂ and WS₂ of one or more layers. A change of insulator was 1.31 eV off (root mean square), where 0.5 was allowed and predicting no change gives 1.28. The values were 1.0 eV off, and the worst, one each of TiO₂ and ZnO, 2.5 eV. Three changes of channel on silica were 0.95 eV off, against 0.57. Six conduction edges by internal photoemission were from 0.4 eV too low to 1.4 eV too high. These figures are from before hydrogen was tethered to the anions in the melt. The channel's gap, which the barrier for electrons subtracts, is unchecked, as are the density, the permittivity and the bonds.", "properties": {}}, "known_limit": "Where our DFT code holds a lanthanide's 4f shell in the core, it uses pslibrary's PAW files with an added f projector. That projector was set by agreement with VASP, so a repeat in VASP isn't wholly independent.", "caveats": ["The barriers rest on the dipoles of the film's faces, which the potential and the assumed amount of hydrogen set, and the standard errors leave that out. The potential feels no long-range field, and nothing keeps a film unpolarised. So a stack's barriers are for the film's middle, between faces whose own can differ by 2 eV. An insulator that is grown on a sheet may meet it quite differently, and its screening of the sheet's gap isn't included.", "A stack has a gap if r²SCAN gives it over 0.3 eV at its one k-point. The others are averaged in, and the mean is unsound if they are the majority.", "The learned potential treated Tb as Y. DFT has Tb with its 4f shell in the core, so the edges leave out any 4f levels.", "By our own rule, a cell is partly crystallised if its cations' strongest Bragg peak is over half a perfect crystal's. Glassy ones have 0.15 to 0.4 of it, and some lie between.", "The hybrid's gaps of these glasses can miss those of real films by about 2 eV either way. Silica's is 9.9 eV against a measured 8.9 (Afanas'ev and Stesmans, 2000).", "The quick quench leaves defects in some films, such as molecules of water, or silicon with under four anions."], "this_stack": {"electron_barrier_ev": 1.954, "hole_barrier_ev": 1.442, "r2scan_gap_at_one_k_point_ev": 1.855}, "mean_of_all_stacks": {"electron_barrier_ev": 2.622, "hole_barrier_ev": 0.774, "percent_with_a_gap": 100.0}, "partly_crystallised": true, "strongest_bragg_peak_of_the_cations": 0.613, "closest_pair_across_without_hydrogen": {"atoms": "Se–O", "angstrom": 2.88}, "hydrogens_on_no_anion": 0, "oxygens_with_two_or_more_hydrogens": 0, "quench_ps": 15.0, "structure_from_learned_potential": {"lattice_angstrom": [[11.424, 0.0, 0.0], [-5.712, 9.894, 0.0], [0.0, 0.0, 24.816]], "sites_fractional": [["W", 0.1694, 0.6705, 0.0657], ["Se", 0.8328, 0.3369, 0.9973], ["Se", 0.8356, 0.3371, 0.1316], ["W", 0.3336, 0.0021, 0.0654], ["Se", 0.0039, 0.6715, 0.9993], ["Se", 0.0011, 0.6698, 0.1323], ["W", 0.1677, 0.1682, 0.064], ["Se", 0.8356, 0.8359, 0.9977], ["Se", 0.835, 0.838, 0.1321], ["W", 0.3353, 0.5056, 0.065], ["Se", 0.0014, 0.1703, 0.9968], ["Se", 0.0025, 0.1717, 0.1295], ["W", 0.5013, 0.8369, 0.0659], ["Se", 0.1701, 0.5053, 0.9973], ["Se", 0.1673, 0.5025, 0.1317], ["W", 0.4999, 0.3359, 0.0653], ["Se", 0.1691, 0.0018, 0.9977], ["Se", 0.1676, 0.0043, 0.1326], ["W", 0.6678, 0.6717, 0.0652], ["Se", 0.3336, 0.3352, 0.999], ["Se", 0.3322, 0.337, 0.1314], ["W", 0.8349, 0.0028, 0.0642], ["Se", 0.5022, 0.6723, 0.9984], ["Se", 0.5015, 0.6705, 0.1328], ["W", 0.6677, 0.1703, 0.0651], ["Se", 0.3352, 0.8364, 0.9987], ["Se", 0.3348, 0.8371, 0.1332], ["W", 0.8347, 0.5032, 0.0651], ["Se", 0.5, 0.1691, 0.9982], ["Se", 0.4991, 0.1702, 0.1313], ["W", 0.0022, 0.8376, 0.0655], ["Se", 0.6651, 0.5027, 0.999], ["Se", 0.6677, 0.5039, 0.1317], ["W", 0.0017, 0.3388, 0.0636], ["Se", 0.667, 0.0031, 0.9981], ["Se", 0.6703, 0.0043, 0.1318], ["O", 0.6304, 0.4967, 0.684], ["O", 0.0381, 0.3174, 0.6837], ["O", 0.9811, 0.7401, 0.6669], ["Tb", 0.019, 0.9722, 0.3642], ["O", 0.9936, 0.0341, 0.5335], ["O", 0.1737, 0.0617, 0.7591], ["O", 0.3951, 0.4737, 0.3572], ["O", 0.447, 0.5067, 0.8967], ["Tb", 0.4873, 0.5644, 0.4422], ["Tb", 0.9877, 0.2014, 0.6112], ["O", 0.1691, 0.865, 0.5798], ["Tb", 0.4849, 0.551, 0.7089], ["O", 0.4956, 0.6082, 0.6189], ["O", 0.4726, 0.8615, 0.5826], ["O", 0.8471, 0.2622, 0.8431], ["Tb", 0.5306, 0.9583, 0.4999], ["O", 0.472, 0.0734, 0.4388], ["Tb", 0.0999, 0.853, 0.7423], ["O", 0.6636, 0.6689, 0.3841], ["O", 0.9055, 0.3243, 0.5782], ["Tb", 0.5001, 0.2484, 0.4966], ["O", 0.5679, 0.0092, 0.3438], ["Tb", 0.1449, 0.5425, 0.7026], ["O", 0.4402, 0.1099, 0.7851], ["O", 0.8377, 0.5906, 0.8874], ["O", 0.1404, 0.4557, 0.2668], ["Tb", 0.754, 0.0861, 0.2807], ["O", 0.9145, 0.7014, 0.7833], ["Tb", 0.6379, 0.83, 0.7962], ["O", 0.6302, 0.0234, 0.7811], ["O", 0.1132, 0.1999, 0.3378], ["O", 0.7872, 0.1685, 0.4293], ["O", 0.7705, 0.8081, 0.5918], ["O", 0.0586, 0.3264, 0.4649], ["O", 0.843, 0.2807, 0.3241], ["Tb", 0.6306, 0.8525, 0.3754], ["O", 0.8122, 0.4989, 0.6115], ["Tb", 0.6998, 0.2697, 0.6105], ["O", 0.6402, 0.8643, 0.4662], ["O", 0.9866, 0.5437, 0.4915], ["Tb", 0.31, 0.5886, 0.3212], ["O", 0.4301, 0.7438, 0.8253], ["Tb", 0.9659, 0.1274, 0.8491], ["O", 0.2143, 0.3291, 0.5767], ["O", 0.1394, 0.5491, 0.8553], ["Tb", 0.1366, 0.9197, 0.4912], ["O", 0.0795, 0.0329, 0.883], ["O", 0.7035, 0.3672, 0.456], ["O", 0.3938, 0.7284, 0.392], ["O", 0.0964, 0.0921, 0.6469], ["O", 0.6122, 0.1472, 0.2408], ["O", 0.9672, 0.485, 0.7461], ["O", 0.2259, 0.8101, 0.4512], ["Tb", 0.271, 0.1196, 0.8389], ["Tb", 0.8135, 0.1812, 0.7301], ["Tb", 0.3128, 0.5506, 0.5776], ["Tb", 0.5092, 0.251, 0.7192], ["O", 0.4865, 0.2732, 0.8721], ["Tb", 0.6366, 0.8601, 0.6337], ["O", 0.2794, 0.4933, 0.7414], ["Tb", 0.992, 0.8931, 0.6092], ["O", 0.9426, 0.831, 0.4323], ["Tb", 0.9777, 0.5043, 0.3087], ["Tb", 0.8233, 0.5441, 0.7122], ["Tb", 0.0086, 0.6227, 0.5776], ["Tb", 0.609, 0.4813, 0.8526], ["O", 0.7107, 0.2905, 0.6964], ["O", 0.1805, 0.8753, 0.8278], ["O", 0.8396, 0.0009, 0.3509], ["Tb", 0.9771, 0.2503, 0.3835], ["Tb", 0.3204, 0.2576, 0.3664], ["Tb", 0.323, 0.8802, 0.6331], ["O", 0.2586, 0.7966, 0.7182], ["O", 0.3182, 0.255, 0.2615], ["O", 0.2735, 0.0263, 0.3316], ["Tb", 0.6163, 0.184, 0.8404], ["O", 0.3359, 0.5797, 0.4935], ["Tb", 0.857, 0.3127, 0.4944], ["Tb", 0.921, 0.4756, 0.8293], ["O", 0.4696, 0.9941, 0.8817], ["Tb", 0.3489, 0.9053, 0.3775], ["O", 0.4229, 0.1013, 0.6509], ["Tb", 0.322, 0.5191, 0.8298], ["O", 0.1937, 0.2802, 0.8243], ["O", 0.5408, 0.5774, 0.7955], ["O", 0.5297, 0.7522, 0.2897], ["O", 0.6625, 0.6055, 0.4987], ["O", 0.7744, 0.081, 0.6479], ["O", 0.1026, 0.4872, 0.3729], ["Tb", 0.8353, 0.5966, 0.4525], ["Tb", 0.1533, 0.2333, 0.7328], ["Tb", 0.1754, 0.2295, 0.4948], ["O", 0.9415, 0.1156, 0.7657], ["O", 0.8399, 0.535, 0.3668], ["Tb", 0.421, 0.1504, 0.2703], ["Tb", 0.1293, 0.2644, 0.2524], ["Tb", 0.9597, 0.8231, 0.8593], ["O", 0.5364, 0.3004, 0.3351], ["O", 0.8243, 0.5603, 0.2622], ["Tb", 0.6691, 0.527, 0.3276], ["O", 0.7029, 0.397, 0.7974], ["O", 0.5359, 0.3378, 0.5776], ["Tb", 0.3785, 0.8912, 0.7984], ["Tb", 0.3158, 0.2072, 0.6141], ["Tb", 0.6572, 0.2184, 0.3843], ["O", 0.9364, 0.7458, 0.532], ["O", 0.1917, 0.7237, 0.3136], ["O", 0.1554, 0.0909, 0.4264], ["O", 0.1886, 0.6234, 0.6177], ["O", 0.6346, 0.1563, 0.533], ["O", 0.6025, 0.7787, 0.7117], ["O", 0.3914, 0.3432, 0.4525], ["Tb", 0.6576, 0.559, 0.5917], ["Tb", 0.1796, 0.5925, 0.4481], ["O", 0.817, 0.895, 0.8477], ["O", 0.9238, 0.1208, 0.2388], ["Tb", 0.8092, 0.8449, 0.5011], ["O", 0.2866, 0.1236, 0.5291], ["O", 0.3615, 0.3138, 0.6936], ["H", 0.2001, 0.7758, 0.2818], ["H", 0.5562, 0.7431, 0.2539], ["H", 0.6553, 0.2045, 0.21], ["H", 0.8141, 0.5646, 0.2239], ["H", 0.1847, 0.64, 0.8695], ["H", 0.4778, 0.9299, 0.9039], ["H", 0.8408, 0.5764, 0.9256], ["H", 0.3994, 0.4275, 0.919]]}, "structure_after_r2scan": {"lattice_angstrom": [[11.424, 0.0, 0.0], [-5.712, 9.894, 0.0], [0.0, 0.0, 24.816]], "sites_fractional": [["W", 0.1606, 0.7352, 0.0691], ["Se", 0.8252, 0.3991, 0.0015], ["Se", 0.8276, 0.4012, 0.1355], ["W", 0.3253, 0.0675, 0.0704], ["Se", 0.9941, 0.7365, 0.0017], ["Se", 0.9926, 0.7347, 0.1356], ["W", 0.1594, 0.2339, 0.0706], ["Se", 0.8272, 0.9007, 0.0001], ["Se", 0.825, 0.9012, 0.1361], ["W", 0.325, 0.568, 0.0688], ["Se", 0.9959, 0.235, 0.001], ["Se", 0.9901, 0.2363, 0.135], ["W", 0.4924, 0.9004, 0.0682], ["Se", 0.161, 0.5704, 0.0005], ["Se", 0.159, 0.5681, 0.1364], ["W", 0.491, 0.3997, 0.0699], ["Se", 0.1611, 0.0696, 0.0027], ["Se", 0.1563, 0.0649, 0.1376], ["W", 0.6599, 0.735, 0.0679], ["Se", 0.3231, 0.3984, 0.0033], ["Se", 0.3262, 0.4039, 0.1373], ["W", 0.8272, 0.0666, 0.0678], ["Se", 0.4917, 0.7335, 0.0006], ["Se", 0.4933, 0.7345, 0.1357], ["W", 0.6594, 0.2326, 0.0689], ["Se", 0.3254, 0.9027, 0.0018], ["Se", 0.3273, 0.9005, 0.1371], ["W", 0.8253, 0.5673, 0.0686], ["Se", 0.4909, 0.2328, 0.0024], ["Se", 0.4944, 0.2342, 0.1366], ["W", 0.992, 0.9021, 0.0689], ["Se", 0.6564, 0.5651, 0.0017], ["Se", 0.6597, 0.5688, 0.136], ["W", 0.995, 0.4037, 0.0677], ["Se", 0.6594, 0.0669, 0.0009], ["Se", 0.6615, 0.0647, 0.1349], ["O", 0.6311, 0.478, 0.6834], ["O", 0.0385, 0.2943, 0.6816], ["O", 0.9803, 0.7139, 0.6663], ["Tb", 0.0341, 0.9609, 0.36], ["O", 0.9912, 0.0208, 0.5336], ["O", 0.1629, 0.0334, 0.7613], ["O", 0.4108, 0.4552, 0.359], ["O", 0.4445, 0.4735, 0.8981], ["Tb", 0.4924, 0.5518, 0.4448], ["Tb", 0.9845, 0.1765, 0.6089], ["O", 0.1677, 0.8403, 0.5786], ["Tb", 0.4836, 0.5306, 0.7076], ["O", 0.497, 0.5884, 0.618], ["O", 0.4608, 0.8264, 0.5832], ["O", 0.8461, 0.2411, 0.8479], ["Tb", 0.4981, 0.9058, 0.4999], ["O", 0.4706, 0.1002, 0.4186], ["Tb", 0.0944, 0.8257, 0.7429], ["O", 0.6813, 0.652, 0.391], ["O", 0.9044, 0.3021, 0.5733], ["Tb", 0.502, 0.2267, 0.4952], ["O", 0.5762, 0.9764, 0.3368], ["Tb", 0.1402, 0.5174, 0.705], ["O", 0.4338, 0.084, 0.7867], ["O", 0.8329, 0.5646, 0.8893], ["O", 0.1493, 0.4425, 0.264], ["Tb", 0.7618, 0.0782, 0.2792], ["O", 0.9168, 0.6606, 0.7847], ["Tb", 0.6408, 0.8167, 0.7948], ["O", 0.6301, 0.0085, 0.7824], ["O", 0.1373, 0.1905, 0.3346], ["O", 0.798, 0.1715, 0.4196], ["O", 0.7726, 0.7913, 0.5906], ["O", 0.0697, 0.3203, 0.4614], ["O", 0.8638, 0.2742, 0.317], ["Tb", 0.646, 0.8375, 0.3752], ["O", 0.8117, 0.4734, 0.6098], ["Tb", 0.696, 0.238, 0.6058], ["O", 0.6375, 0.8429, 0.4652], ["O", 0.9966, 0.5379, 0.4852], ["Tb", 0.3213, 0.5627, 0.3202], ["O", 0.4363, 0.7268, 0.8285], ["Tb", 0.9653, 0.1055, 0.8487], ["O", 0.2157, 0.3096, 0.5764], ["O", 0.1433, 0.5376, 0.8465], ["Tb", 0.1446, 0.8997, 0.4898], ["O", 0.0775, 0.0075, 0.8868], ["O", 0.7091, 0.3551, 0.4579], ["O", 0.4019, 0.7098, 0.3878], ["O", 0.0958, 0.07, 0.6468], ["O", 0.6289, 0.1649, 0.2453], ["O", 0.9486, 0.4268, 0.7454], ["O", 0.2811, 0.8216, 0.4581], ["Tb", 0.268, 0.0971, 0.8399], ["Tb", 0.8215, 0.1778, 0.7287], ["Tb", 0.3116, 0.5325, 0.5783], ["Tb", 0.5057, 0.225, 0.7199], ["O", 0.485, 0.2552, 0.8722], ["Tb", 0.6356, 0.8415, 0.6318], ["O", 0.2765, 0.4669, 0.742], ["Tb", 0.9919, 0.8697, 0.6089], ["O", 0.9582, 0.8158, 0.4291], ["Tb", 0.9875, 0.498, 0.3057], ["Tb", 0.821, 0.51, 0.7087], ["Tb", 0.0074, 0.5993, 0.5747], ["Tb", 0.6135, 0.4639, 0.8494], ["O", 0.7036, 0.2686, 0.6916], ["O", 0.1767, 0.8504, 0.8292], ["O", 0.8549, 0.9932, 0.3511], ["Tb", 0.9925, 0.2403, 0.379], ["Tb", 0.3361, 0.2342, 0.3738], ["Tb", 0.3149, 0.8497, 0.6351], ["O", 0.2504, 0.7661, 0.7211], ["O", 0.323, 0.2423, 0.2374], ["O", 0.2711, 0.0106, 0.3259], ["Tb", 0.6149, 0.1588, 0.8417], ["O", 0.3446, 0.5795, 0.4946], ["Tb", 0.8668, 0.3036, 0.4888], ["Tb", 0.9184, 0.4534, 0.8289], ["O", 0.4651, 0.9695, 0.8846], ["Tb", 0.3693, 0.9034, 0.3722], ["O", 0.4109, 0.07, 0.6529], ["Tb", 0.3259, 0.4997, 0.8303], ["O", 0.192, 0.2556, 0.8249], ["O", 0.5392, 0.5596, 0.7945], ["O", 0.5677, 0.6849, 0.2928], ["O", 0.6641, 0.5867, 0.4996], ["O", 0.7694, 0.0671, 0.6452], ["O", 0.1154, 0.477, 0.3687], ["Tb", 0.8281, 0.5817, 0.4463], ["Tb", 0.1521, 0.2107, 0.7323], ["Tb", 0.1744, 0.2111, 0.4951], ["O", 0.9379, 0.0962, 0.7653], ["O", 0.8128, 0.4838, 0.3628], ["Tb", 0.4203, 0.1425, 0.2635], ["Tb", 0.1352, 0.2463, 0.2489], ["Tb", 0.9623, 0.7976, 0.8611], ["O", 0.5312, 0.2944, 0.3262], ["O", 0.8368, 0.5748, 0.2641], ["Tb", 0.6543, 0.5238, 0.3216], ["O", 0.696, 0.3667, 0.7953], ["O", 0.5366, 0.3126, 0.5787], ["Tb", 0.3746, 0.8678, 0.7992], ["Tb", 0.3155, 0.1837, 0.6139], ["Tb", 0.6763, 0.2417, 0.3777], ["O", 0.9373, 0.7297, 0.5306], ["O", 0.1878, 0.7185, 0.3182], ["O", 0.1579, 0.0742, 0.426], ["O", 0.1833, 0.5996, 0.6199], ["O", 0.6112, 0.1141, 0.5277], ["O", 0.5973, 0.7608, 0.7102], ["O", 0.3912, 0.3294, 0.4565], ["Tb", 0.6578, 0.5359, 0.5912], ["Tb", 0.1922, 0.5854, 0.4445], ["O", 0.822, 0.8698, 0.8443], ["O", 0.9287, 0.0903, 0.2372], ["Tb", 0.8142, 0.829, 0.5004], ["O", 0.2855, 0.1001, 0.5281], ["O", 0.3615, 0.2913, 0.694], ["H", 0.1817, 0.7871, 0.2971], ["H", 0.5839, 0.7163, 0.2556], ["H", 0.6849, 0.2482, 0.2261], ["H", 0.8453, 0.6127, 0.2286], ["H", 0.1846, 0.6289, 0.8601], ["H", 0.4755, 0.8973, 0.8995], ["H", 0.8276, 0.5419, 0.927], ["H", 0.4057, 0.3794, 0.9081]]}, "definitions": "The barrier for holes is the channel's valence edge less the insulator's, and that for electrons is the insulator's conduction edge less the channel's. By our own rule, the glass's valence edge passes over one filled level for every 20 anions, which in oxides usually puts it 0.2 to 0.7 eV under the highest, and with nitrogen can put it further. Its conduction edge passes over up to as many empty levels that are spread over fewer than ten atoms.", "run_times": ["r²SCAN and HSE06 on the channel in our DFT code, 2 runs (3 to 12 atoms): 24 to 45 s each on 16 vCPUs (AMD EPYC, Intel Xeon).", "melt, quench and vibrations of the glass with PET-MAD, 6 runs (95 atoms): 2,027 to 2,539 s each on 4 vCPUs (AMD EPYC).", "r²SCAN relaxation of the glass in our DFT code, 6 runs (95 atoms): 109 to 561 s each on 16 vCPUs (AMD EPYC, Intel Xeon).", "levels of the glass in our DFT code, once with HSE06 and twice with dielectric-dependent PBE0, 6 runs (95 atoms): 208 to 405 s each on 16 vCPUs (AMD EPYC).", "melt and quench of the film with PET-MAD, 16 runs (127 atoms): 1,798 to 2,448 s each on 4 vCPUs (AMD EPYC).", "relaxation of the sheet on the film with PET-MAD and D3, 16 runs (163 atoms): 345 to 627 s each on 4 vCPUs (AMD EPYC).", "r²SCAN+rVV10 relaxation of the stack in our DFT code, 16 runs (163 atoms): 105 to 261 s each on 16 vCPUs (AMD EPYC, Intel Xeon)."]}